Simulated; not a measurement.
{"formula": "Al7BN8", "space_group": "Cm", "property": "a dopant's or impurity's charge states, levels and formation energy", "of": {"defect": "interstitial C"}, "series": ["Guests between the atoms in Al7BN8 (Cm)", "C between the atoms in different crystals"], "results": {"r²SCAN": {"method": {"name": "r²SCAN supercell at one k-point, searched from several starting structures in PBEsol, with more supplied afterwards, corrected for its size, and set against HSE06's band edges, with the energies of the states that are stable or nearly so from a larger supercell of 240 atoms", "program": "VASP 6.6.1 for the supercells and the alignment of the band edges, and our DFT code for the host's permittivities, gap in HSE06 and competing phases, with our own scripts for the search, the relaxations and the size correction", "known_error": "As it's run here, against 10 measured levels of interstitials (all in Si or Ge), this method was 0.08 eV off on average, or 7% of the gap (18% at worst), where guessing mid-gap is 27% off. Any that it didn't find in the gap (2) count as at its edge. That passed our mark. The tests of the method as it's run here weren't blind: the calculation, and our rules for which values count, were refined after results on those cases had been seen, though nothing was fitted to them. Formation energies were checked only for 8 interstitial 3d metals in Si, and were 0.43 eV (16%) from measured ones on average, and mostly too low.", "formation_energies": "They are VASP's, all lowered by 0.01 eV, which is our DFT code's difference from it on single points at a charge of +1, each with its own elements. That is because VASP's PAW files here are lighter. At a charge of +4 the shifted energy still lies about 0.12 eV above our DFT code's."}, "values": {"host_band_gap_in_HSE06_eV": 5.08, "stable_charges": [4, 2, 1, 0, -1, -2, -4], "further_charges_may_be_stable": true, "transition_levels": [{"charges": "+4/+2", "above_valence_band_eV": 1.23, "below_conduction_band_eV": 3.86}, {"charges": "+2/+1", "above_valence_band_eV": 2.45, "below_conduction_band_eV": 2.64}, {"charges": "+1/0", "above_valence_band_eV": 2.76, "below_conduction_band_eV": 2.33}, {"charges": "0/-1", "above_valence_band_eV": 3.54, "below_conduction_band_eV": 1.54}, {"charges": "-1/-2", "above_valence_band_eV": 3.69, "below_conduction_band_eV": 1.4}, {"charges": "-2/-4", "above_valence_band_eV": 4.59, "below_conduction_band_eV": 0.5}], "formation_energy_with_fermi_level_at_valence_band_top_eV": {"+4": -3.46, "+3": -1.74, "+2": -1.01, "+1": 1.44, "0": 4.2, "-1": 7.74, "-2": 11.43, "-3": 16.88, "-4": 20.6}, "formation_energy_with_fermi_level_in_mid_gap_eV": 3.98, "growth_for_these_energies": {"favours_the_defect": "most", "chemical_potentials_from_elements_at_0_K_eV": {"C": 0.0}, "in_equilibrium_with": ["elemental C"]}, "unpaired_electrons": {"+4": 0, "+2": 0, "+1": 1, "0": 0, "-1": 1, "-2": 0, "-4": 0}}, "bader_charges": {"method": "Bader's partition of r²SCAN's density in our DFT code, on VASP's structures and spins, in units of e. They are usually much smaller than formal charges.", "by_the_cell's_charge": {"+4": {"guest": 1.17, "nearest_neighbours": [{"element": "N", "count": 3, "mean_charge": -1.83, "in_the_perfect_crystal": -2.4}]}, "+2": {"guest": 0.62, "nearest_neighbours": [{"element": "N", "count": 1, "mean_charge": -1.79, "in_the_perfect_crystal": -2.39}]}, "+1": {"guest": 0.03, "nearest_neighbours": [{"element": "B", "count": 1, "mean_charge": 2.18, "in_the_perfect_crystal": 2.16}, {"element": "N", "count": 1, "mean_charge": -1.85, "in_the_perfect_crystal": -2.39}]}, "0": {"guest": -0.62, "nearest_neighbours": [{"element": "B", "count": 1, "mean_charge": 2.13, "in_the_perfect_crystal": 2.16}, {"element": "N", "count": 1, "mean_charge": -1.99, "in_the_perfect_crystal": -2.39}]}, "−1": {"guest": -1.26, "nearest_neighbours": [{"element": "B", "count": 1, "mean_charge": 2.11, "in_the_perfect_crystal": 2.16}, {"element": "N", "count": 1, "mean_charge": -1.99, "in_the_perfect_crystal": -2.39}]}, "−2": {"guest": -2.97, "nearest_neighbours": [{"element": "Al", "count": 3, "mean_charge": 2.47, "in_the_perfect_crystal": 2.5}, {"element": "B", "count": 1, "mean_charge": 2.14, "in_the_perfect_crystal": 2.16}]}, "−4": {"guest": -2.96, "nearest_neighbours": [{"element": "Al", "count": 3, "mean_charge": 2.47, "in_the_perfect_crystal": 2.5}, {"element": "B", "count": 1, "mean_charge": 2.01, "in_the_perfect_crystal": 2.16}]}}}, "second_code": {"method": "Our DFT code repeated the stable states in r²SCAN as single points on VASP's structures and spins, with its own PAW files and its own energies of the elements. It then searched each for a lower electronic state, with the spin free and the atoms held. The structures, the band edges, any change in a larger supercell and any hydrogen-like estimate are taken from the first calculation, so those aren't checked.", "levels_above_valence_band": {"(+4/+2)": {"VASP_eV": 1.23, "dft_eV": 1.27, "difference_as_percent_of_the_gap": 0.8}, "(+2/+1)": {"VASP_eV": 2.45, "dft_eV": 2.49, "difference_as_percent_of_the_gap": 0.8}, "(+1/0)": {"VASP_eV": 2.76, "dft_eV": 2.77, "difference_as_percent_of_the_gap": 0.2}, "(0/−1)": {"VASP_eV": 3.54, "dft_eV": 3.55, "difference_as_percent_of_the_gap": 0.2}, "(−1/−2)": {"VASP_eV": 3.69, "dft_eV": 3.63, "difference_as_percent_of_the_gap": -1.1}, "(−2/−4)": {"VASP_eV": 4.59, "dft_eV": 4.58, "difference_as_percent_of_the_gap": -0.1}}, "formation_energy_from_the_elements_in_mid_gap": {"VASP_eV": 3.99, "dft_eV": 3.98, "difference_as_percent": -0.3}, "search_by_charge": {"+4": "It found no state more than 0.05 eV lower.", "+2": "It found no state more than 0.05 eV lower.", "+1": "It found no state more than 0.05 eV lower.", "0": "It found no state more than 0.05 eV lower.", "−1": "It found no state more than 0.05 eV lower.", "−2": "It found no state more than 0.05 eV lower.", "−4": "It found no state more than 0.05 eV lower."}}, "g0w0": {"method": "Our DFT code ran G₀W₀ from r²SCAN, without spin–orbit coupling, on the host's own cell, with a k-mesh of 3×3×3, and on the defect's closed shells, with the supercell's 96 sites and one k-point. A closed shell's quasiparticle gives the level with the atoms held, and our own code corrects that for the cell's size, taking its charge as a point. VASP's energy of the relaxation that follows is added where an electron leaves, and subtracted where one arrives. A level that takes several electrons at once is the mean of its steps. These levels weren't converged in the cell's size or checked against measurements, and a d or f level can depend strongly on the functional from which G₀W₀ starts.", "host's_gap_eV": 5.84, "levels": {"(+2/+1)": {"r²SCAN's_level_as_percent_of_HSE06's_gap": 48, "G₀W₀'s_level_above_its_valence_band_eV": 2.76, "as_percent_of_its_gap": 47, "steps": [{"from_charge": 2, "to_charge": 1, "G₀W₀'s_level_with_the_atoms_held_eV": 3.69, "r²SCAN's_relaxation_energy_eV": 0.95, "change_in_a_larger_supercell_eV": 0.02}]}, "(+1/0)": {"r²SCAN's_level_as_percent_of_HSE06's_gap": 54, "G₀W₀'s_level_above_its_valence_band_eV": 2.98, "as_percent_of_its_gap": 51, "steps": [{"from_charge": 0, "to_charge": 1, "G₀W₀'s_level_with_the_atoms_held_eV": 1.66, "r²SCAN's_relaxation_energy_eV": 1.1, "change_in_a_larger_supercell_eV": 0.21}]}, "(0/−1)": {"r²SCAN's_level_as_percent_of_HSE06's_gap": 70, "G₀W₀'s_level_above_its_valence_band_eV": 3.91, "as_percent_of_its_gap": 67, "steps": [{"from_charge": 0, "to_charge": -1, "G₀W₀'s_level_with_the_atoms_held_eV": 5.0, "r²SCAN's_relaxation_energy_eV": 1.09}]}, "(−1/−2)": {"r²SCAN's_level_as_percent_of_HSE06's_gap": 72, "G₀W₀'s_level_above_its_valence_band_eV": 3.79, "as_percent_of_its_gap": 65, "steps": [{"from_charge": -2, "to_charge": -1, "G₀W₀'s_level_with_the_atoms_held_eV": 1.95, "r²SCAN's_relaxation_energy_eV": 2.0, "change_in_a_larger_supercell_eV": -0.16}]}}}}, "HSE06": {"method": {"name": "HSE06 supercell at one k-point, with the atoms relaxed from where r²SCAN left them after a search in PBEsol, and from the structures that were supplied afterwards, and corrected for its size, with r²SCAN's changes of energy in a larger supercell of 240 atoms", "program": "Our DFT code, after the semilocal runs in VASP 6.6.1, with our own scripts for the search, the relaxations and the size correction", "known_error": "As it's run here, against 9 measured levels of interstitials (all in Si or Ge), this method was 0.13 eV off on average, or 12% of the gap (28% at worst), where guessing mid-gap is 26% off. Any that it didn't find in the gap (2) count as at its edge. That missed our pass mark, since it lacked over a fifth of the levels. It gave no value for 1 more. The tests of the method as it's run here weren't blind: the calculation, and our rules for which values count, were refined after results on those cases had been seen, though nothing was fitted to them."}, "values": {"host_band_gap_eV": 5.04, "stable_charges": [4, 2, 1, 0, -2, -4], "further_charges_may_be_stable": true, "transition_levels": [{"charges": "+4/+2", "above_valence_band_eV": 1.28, "below_conduction_band_eV": 3.76}, {"charges": "+2/+1", "above_valence_band_eV": 2.44, "below_conduction_band_eV": 2.6}, {"charges": "+1/0", "above_valence_band_eV": 2.66, "below_conduction_band_eV": 2.38}, {"charges": "0/-2", "above_valence_band_eV": 3.48, "below_conduction_band_eV": 1.56}, {"charges": "-2/-4", "above_valence_band_eV": 4.56, "below_conduction_band_eV": 0.49}], "capture_of_a_carrier": {"charge_before": 2, "captures": "electron", "zero_phonon_line_eV": 2.6, "relaxation_energy_eV": 1.09, "mean_phonon_energy_meV": 143, "huang_rhys_factor": 7.6, "classical_barrier_to_nonradiative_capture_eV": 0.53, "emission_peak_if_radiative_eV": 1.52, "emission_width_at_300_K_eV": 0.93}}}, "DD-RSH-CAM": {"method": {"name": "DD-RSH-CAM supercell at one k-point, with the atoms relaxed from where r²SCAN left them after a search in PBEsol, and from the structures that were supplied afterwards, and corrected for its size, with r²SCAN's changes of energy in a larger supercell of 240 atoms", "program": "Our DFT code, after the semilocal runs in VASP 6.6.1, with our own scripts for the search, the relaxations and the size correction", "known_error": "As it's run here, against 9 measured levels of interstitials (all in Si or Ge), this method was 0.23 eV off on average, or 20% of the gap (54% at worst), and mostly too high, where guessing mid-gap is 26% off. Any that it didn't find in the gap (2) count as at its edge. That missed our pass mark, since it lacked over a fifth of the levels. It gave no value for 1 more. The tests of the method as it's run here weren't blind: the calculation, and our rules for which values count, were refined after results on those cases had been seen, though nothing was fitted to them."}, "values": {"host_band_gap_eV": 5.89, "stable_charges": [4, 2, 1, 0, -2, -4], "further_charges_may_be_stable": true, "transition_levels": [{"charges": "+4/+2", "above_valence_band_eV": 1.93, "below_conduction_band_eV": 3.97}, {"charges": "+2/+1", "above_valence_band_eV": 3.05, "below_conduction_band_eV": 2.84}, {"charges": "+1/0", "above_valence_band_eV": 3.4, "below_conduction_band_eV": 2.5}, {"charges": "0/-2", "above_valence_band_eV": 4.04, "below_conduction_band_eV": 1.86}, {"charges": "-2/-4", "above_valence_band_eV": 5.24, "below_conduction_band_eV": 0.65}], "capture_of_a_carrier": {"charge_before": 1, "captures": "hole", "zero_phonon_line_eV": 3.05, "relaxation_energy_eV": 1.12, "mean_phonon_energy_meV": 139, "huang_rhys_factor": 8.1, "classical_barrier_to_nonradiative_capture_eV": 0.83, "emission_peak_if_radiative_eV": 1.93, "emission_width_at_300_K_eV": 0.93}}}}, "formation_energy_from_the_elements_in_mid_gap": {"about": "The guest comes from its element at 0 K, and any atom that it replaces returns to its own, so no compound limits their chemical potentials. The Fermi level is in the middle of HSE06's gap, and each method has its own lowest charge there. The elements have r²SCAN's structures and magnetic orders in each method, but for weak moments and moves worth under 0.05 eV, and any change that r²SCAN found in a larger supercell is added in each. Unless it's noted otherwise, the r²SCAN and rev-vdW-DF2 values are VASP's, shifted by our DFT code's difference from it on single points in r²SCAN. The HSE06 value comes from the same code and supercells as its levels, with no dispersion forces. The rev-vdW-DF2 value comes from single points in VASP on r²SCAN's structures and spins, at each charge within 0.5 eV of the lowest in r²SCAN. HSE06's and rev-vdW-DF2's formation energies haven't been checked against measurements. The charge in mid-gap is +1 in r²SCAN, +1 in HSE06, 0 in rev-vdW-DF2.", "r²SCAN": {"program": "VASP, shifted towards our DFT code", "charge": 1, "energy_eV": 3.98}, "HSE06": {"program": "our DFT code", "charge": 1, "energy_eV": 4.01, "by_charge_with_fermi_level_at_valence_band_top_eV": {"+4": -3.52, "+2": -0.95, "+1": 1.49, "0": 4.15, "−2": 11.12, "−4": 20.23}}, "rev-vdW-DF2": {"program": "VASP, shifted towards our DFT code", "charge": 0, "energy_eV": 4.15}, "agreement": {"on_the_sign": "they agree", "spread_eV": 0.17, "spread_as_percent_of_the_mean_size": 4}}, "explaining_quantities": {"about": "These are for the first supercell, and the charges that came out stable, except those whose energy is only an estimate. Each functional relaxes from the last one's structure, and stops once it's predicted to gain under 8 meV more (16 in r²SCAN, after its first step), so distances may be a few hundredths of an Å off its own minimum, or still the last one's. One k-point can split bonds that should be equal, by as much as 6% for a soft centre in a narrow gap, and so a splitting of that size doesn't show a real distortion. A guest's move off its site may be false too. Orbitals are Kohn–Sham ones at the supercell's one k-point, which misses the band edges, and count from that functional's own valence-band top with no correction for the cell's charge, so they aren't transition levels. The nearest atoms needn't all be bonded.", "host_band_edges_on_r²SCAN's_structure_with_the_mean_potentials_aligned": {"r²SCAN": {"valence_band_top_eV": 0.0, "conduction_band_bottom_eV": 4.35}, "HSE06": {"valence_band_top_eV": -0.65, "conduction_band_bottom_eV": 4.43}}, "host_static_permittivity_in_r²SCAN_principal_values": [8.9, 9.5, 9.6], "r²SCAN": {"moments_and_shares": "within VASP's atomic spheres", "by_charge": {"+4": {"nearest_atoms_Å": {"N": [1.36, 1.36, 1.36], "Al": [2.13]}, "largest_move_of_a_host_atom_Å": 0.6, "the_cell's_moment_μB": 0, "highest_filled_orbital": {"eV": -0.33, "percent_on_the_guest": 0}, "lowest_empty_orbital": {"eV": 3.05, "percent_on_the_guest": 46}}, "+2": {"nearest_atoms_Å": {"N": [1.19, 2.42, 2.44], "B": [1.55]}, "largest_move_of_a_host_atom_Å": 0.94, "the_cell's_moment_μB": 0, "highest_filled_orbital": {"eV": -0.21, "percent_on_the_guest": 0}, "lowest_empty_orbital": {"eV": 2.62, "percent_on_the_guest": 52}}, "+1": {"nearest_atoms_Å": {"N": [1.27], "B": [1.53], "Al": [2.36, 2.44]}, "largest_move_of_a_host_atom_Å": 0.87, "the_cell's_moment_μB": 1, "moment_on_the_guest_μB": 0.37, "highest_filled_orbital": {"eV": 2.03, "percent_on_the_guest": 49}, "lowest_empty_orbital": {"eV": 3.32, "percent_on_the_guest": 50}}, "0": {"nearest_atoms_Å": {"N": [1.36, 2.33], "B": [1.53], "Al": [1.96]}, "largest_move_of_a_host_atom_Å": 0.67, "the_cell's_moment_μB": 0, "highest_filled_orbital": {"eV": 1.61, "percent_on_the_guest": 38}, "lowest_empty_orbital": {"eV": 3.36, "percent_on_the_guest": 52}}, "-1": {"nearest_atoms_Å": {"N": [1.46], "B": [1.55], "Al": [1.98, 2.14]}, "largest_move_of_a_host_atom_Å": 0.83, "the_cell's_moment_μB": 1, "moment_on_the_guest_μB": 0.34, "highest_filled_orbital": {"eV": 2.03, "percent_on_the_guest": 45}, "lowest_empty_orbital": {"eV": 3.81, "percent_on_the_guest": 46}}, "-2": {"no_atom_moved_in_this_functional": true, "nearest_atoms_Å": {"B": [1.55], "Al": [1.93, 1.93, 1.94]}, "largest_move_of_a_host_atom_Å": 2.69, "the_cell's_moment_μB": 0, "highest_filled_orbital": {"eV": 1.19, "percent_on_the_guest": 2}, "lowest_empty_orbital": {"eV": 5.18, "percent_on_the_guest": 1}}, "-4": {"nearest_atoms_Å": {"B": [1.56], "Al": [1.89, 1.95, 1.96]}, "largest_move_of_a_host_atom_Å": 2.75, "the_cell's_moment_μB": 0, "highest_filled_orbital": {"eV": 1.68, "percent_on_the_guest": 38}, "lowest_empty_orbital": {"eV": 5.29, "percent_on_the_guest": 0}}}}, "HSE06": {"moments_and_shares": "Hirshfeld's and Voronoi's, in our DFT code", "by_charge": {"+4": {"nearest_atoms_Å": {"N": [1.36, 1.36, 1.36], "Al": [2.14]}, "largest_move_of_a_host_atom_Å": 0.61, "the_cell's_moment_μB": 0, "highest_filled_orbital": {"eV": -0.34, "percent_on_the_guest": 0}, "lowest_empty_orbital": {"eV": 4.11, "percent_on_the_guest": 33}}, "+2": {"nearest_atoms_Å": {"N": [1.17, 2.42, 2.45], "B": [1.56]}, "largest_move_of_a_host_atom_Å": 0.96, "the_cell's_moment_μB": 0, "highest_filled_orbital": {"eV": -0.25, "percent_on_the_guest": 0}, "lowest_empty_orbital": {"eV": 3.8, "percent_on_the_guest": 46}}, "+1": {"nearest_atoms_Å": {"N": [1.25], "B": [1.53], "Al": [2.36, 2.45]}, "largest_move_of_a_host_atom_Å": 0.88, "the_cell's_moment_μB": 1, "moment_on_the_guest_μB": 0.48, "highest_filled_orbital": {"eV": 2.18, "percent_on_the_guest": 47}, "lowest_empty_orbital": {"eV": 4.41, "percent_on_the_guest": 41}}, "0": {"nearest_atoms_Å": {"N": [1.35, 2.33], "B": [1.53], "Al": [1.97]}, "largest_move_of_a_host_atom_Å": 0.66, "the_cell's_moment_μB": 0, "highest_filled_orbital": {"eV": 1.65, "percent_on_the_guest": 37}, "lowest_empty_orbital": {"eV": 4.35, "percent_on_the_guest": 47}}, "-2": {"nearest_atoms_Å": {"B": [1.55], "Al": [1.93, 1.93, 1.95]}, "largest_move_of_a_host_atom_Å": 2.68, "the_cell's_moment_μB": 0, "highest_filled_orbital": {"eV": 1.14, "percent_on_the_guest": 4}, "lowest_empty_orbital": {"eV": 5.88, "percent_on_the_guest": 1}}, "-4": {"nearest_atoms_Å": {"B": [1.57], "Al": [1.89, 1.96, 1.96]}, "largest_move_of_a_host_atom_Å": 2.76, "the_cell's_moment_μB": 0, "highest_filled_orbital": {"eV": 1.7, "percent_on_the_guest": 41}, "lowest_empty_orbital": {"eV": 5.97, "percent_on_the_guest": 0}}}}, "DD-RSH-CAM": {"moments_and_shares": "Hirshfeld's and Voronoi's, in our DFT code", "by_charge": {"+4": {"nearest_atoms_Å": {"N": [1.35, 1.35, 1.35], "Al": [2.13]}, "largest_move_of_a_host_atom_Å": 0.62, "the_cell's_moment_μB": 0, "highest_filled_orbital": {"eV": -0.37, "percent_on_the_guest": 0}, "lowest_empty_orbital": {"eV": 5.2, "percent_on_the_guest": 32}}, "+2": {"nearest_atoms_Å": {"N": [1.16, 2.43, 2.45], "B": [1.56]}, "largest_move_of_a_host_atom_Å": 0.97, "the_cell's_moment_μB": 0, "highest_filled_orbital": {"eV": -0.26, "percent_on_the_guest": 0}, "lowest_empty_orbital": {"eV": 4.94, "percent_on_the_guest": 44}}, "+1": {"nearest_atoms_Å": {"N": [1.24, 2.45], "B": [1.53], "Al": [2.36]}, "largest_move_of_a_host_atom_Å": 0.89, "the_cell's_moment_μB": 1, "moment_on_the_guest_μB": 0.49, "highest_filled_orbital": {"eV": 2.28, "percent_on_the_guest": 47}, "lowest_empty_orbital": {"eV": 5.53, "percent_on_the_guest": 39}}, "0": {"nearest_atoms_Å": {"N": [1.35, 2.33], "B": [1.53], "Al": [1.97]}, "largest_move_of_a_host_atom_Å": 0.66, "the_cell's_moment_μB": 0, "highest_filled_orbital": {"eV": 1.74, "percent_on_the_guest": 37}, "lowest_empty_orbital": {"eV": 5.43, "percent_on_the_guest": 46}}, "-2": {"nearest_atoms_Å": {"B": [1.55], "Al": [1.94, 1.94, 1.95]}, "largest_move_of_a_host_atom_Å": 2.69, "the_cell's_moment_μB": 0, "highest_filled_orbital": {"eV": 1.18, "percent_on_the_guest": 6}, "lowest_empty_orbital": {"eV": 6.79, "percent_on_the_guest": 1}}, "-4": {"nearest_atoms_Å": {"B": [1.57], "Al": [1.89, 1.96, 1.96]}, "largest_move_of_a_host_atom_Å": 2.76, "the_cell's_moment_μB": 0, "highest_filled_orbital": {"eV": 1.78, "percent_on_the_guest": 42}, "lowest_empty_orbital": {"eV": 6.88, "percent_on_the_guest": 0}}}}}, "structure": {"host": {"relaxed_in": "r²SCAN", "relaxed_by": "our DFT code", "cell": {"a": 9.766, "b": 6.092, "c": 7.183, "beta": 132.7}, "sites": [["Al", "2a", 0, 0, 0], ["Al", "2a", 0.0951, 0, 0.6771], ["Al", "2a", 0.5158, 0, 0.004], ["Al", "4b", 0.2637, 0.2519, 0.5113], ["Al", "4b", 0.3422, 0.2447, 0.1726], ["B", "2a", 0.5887, 0, 0.6741], ["N", "2a", 0.3234, 0, 0.0039], ["N", "2a", 0.4203, 0, 0.671], ["N", "2a", 0.7938, 0, 0.9766], ["N", "2a", 0.9055, 0, 0.6749], ["N", "4b", 0.0727, 0.2707, 0.5221], ["N", "4b", 0.1504, 0.2458, 0.1743]], "starting_structure": "an ordered model of a disordered alloy, made by putting other elements into a structure from the Materials Project or the Crystallography Open Database and relaxing it with the learned potential PET-OMat"}, "defect_in_r²SCAN": {"supercell_vectors_Å": [[9.766, 0.0, 0.005], [4.883, -9.137, 0.003], [-0.018, 0.0, -10.558]], "the_16_nearest_atoms_from_the_guest_by_charge_Å": {"+4": [["N", -0.14, 0.0, -1.36], ["N", -0.06, -1.18, 0.69], ["N", -0.06, 1.18, 0.69], ["Al", -0.85, 0.0, 1.95], ["Al", -0.87, -1.72, -0.96], ["Al", -0.87, 1.72, -0.96], ["Al", 1.77, 0.0, -1.77], ["Al", 1.86, 1.49, 0.88], ["Al", 1.87, -1.49, 0.88], ["N", 2.3, 1.52, -0.89], ["N", 2.3, -1.52, -0.89], ["N", 2.5, 0.0, 1.78], ["N", -2.63, 0.0, 1.78], ["N", -2.68, -1.56, -0.88], ["N", -2.69, 1.56, -0.88], ["N", -0.15, 0.0, 3.57]], "+2": [["N", 0.23, 1.0, -0.61], ["B", -0.61, -1.23, 0.72], ["N", 0.05, -2.41, -0.23], ["N", -0.02, -1.02, 2.22], ["N", -2.19, -1.0, 0.55], ["Al", -0.58, 2.37, 0.61], ["Al", -0.57, 0.64, -2.43], ["N", 2.55, -0.91, 0.55], ["Al", 2.9, 0.66, -0.34], ["Al", -2.99, 0.53, -0.36], ["N", 0.13, 2.09, 2.25], ["Al", 1.9, -0.95, 2.27], ["N", 0.15, -0.93, -2.99], ["Al", 1.98, -2.45, -0.32], ["N", -2.37, 2.07, 0.51], ["N", -2.38, 0.56, -2.13]], "+1": [["N", 0.32, 1.04, -0.65], ["B", -0.53, -1.25, 0.7], ["Al", -0.46, 2.24, 0.59], ["Al", -0.45, 0.59, -2.33], ["N", -2.15, -1.07, 0.57], ["N", 0.11, -2.5, -0.21], ["N", 0.04, -1.1, 2.26], ["N", 2.62, -0.98, 0.57], ["Al", 2.89, 0.6, -0.33], ["Al", -2.92, 0.47, -0.34], ["N", 0.2, 2.04, 2.27], ["N", -2.29, 2.01, 0.53], ["N", 0.22, -0.98, -2.97], ["N", -2.3, 0.5, -2.11], ["Al", 1.95, -1.01, 2.29], ["Al", 2.03, -2.51, -0.3]], "0": [["N", 0.68, -1.18, -0.08], ["B", -0.24, 1.04, 1.1], ["Al", -0.2, -0.73, -1.81], ["N", -1.91, 0.86, 1.01], ["N", 0.41, 2.33, 0.2], ["Al", -2.55, -0.72, 0.08], ["Al", -0.12, -2.46, 1.0], ["Al", 2.55, -0.84, 0.07], ["Al", -0.15, 2.21, -1.65], ["N", 0.33, 0.85, 2.61], ["N", 0.53, 0.77, -2.64], ["N", -2.09, -0.75, -1.73], ["N", -1.94, -2.25, 0.94], ["N", 2.87, 0.75, 0.94], ["Al", 2.32, 2.3, 0.1], ["N", -2.03, 2.26, -1.66]], "-1": [["N", 1.01, -1.0, -0.32], ["B", -0.08, 1.25, 0.91], ["Al", -0.01, -0.51, -1.92], ["Al", -2.1, -0.39, -0.09], ["Al", 0.09, -2.15, 0.79], ["N", -1.74, 1.25, 0.89], ["N", 0.6, 2.57, 0.02], ["N", 0.54, 1.13, 2.46], ["N", -1.75, -2.02, 0.79], ["N", -1.92, -0.48, -1.97], ["Al", 2.77, -0.56, -0.13], ["N", 0.7, 1.02, -2.74], ["Al", 0.05, 2.51, -1.82], ["N", 0.71, -1.99, 2.51], ["N", 3.1, 1.02, 0.77], ["Al", 0.06, -0.48, 3.39]], "-2": [["B", -0.8, -0.17, -1.31], ["Al", -0.42, -1.58, 1.02], ["Al", -0.43, 1.59, 1.01], ["Al", 1.94, 0.0, 0.04], ["N", -0.59, -0.96, -2.46], ["N", -2.31, 0.13, -1.51], ["Al", -2.84, 0.03, 0.23], ["N", -2.33, -1.57, 1.03], ["N", -2.32, 1.61, 1.06], ["N", 0.24, -3.08, 0.12], ["N", 0.24, 3.09, 0.11], ["N", 2.64, 0.02, -1.68], ["N", 2.59, 1.5, 1.0], ["N", 2.61, -1.5, 1.0], ["N", 0.15, 1.68, 2.85], ["N", 0.15, -1.68, 2.85]], "-4": [["B", 1.56, -0.01, -0.02], ["Al", -0.77, 0.0, 1.72], ["Al", -0.97, -1.43, -0.91], ["Al", -0.97, 1.43, -0.91], ["N", 2.24, -1.4, -0.79], ["N", 2.24, 1.41, -0.8], ["N", 2.18, 0.0, 1.72], ["N", -2.18, 0.0, -1.77], ["N", -0.27, -3.02, 0.0], ["N", -0.27, 3.02, 0.0], ["N", -0.21, -1.55, -2.66], ["N", -0.21, 1.56, -2.66], ["N", -0.29, -1.54, 2.69], ["N", -0.29, 1.55, 2.69], ["N", -2.67, 0.0, 1.7], ["Al", -3.17, 0.0, -0.14]]}}}, "notes": {"on all the methods": ["Charges from +4 to −4 were calculated, in a supercell of 96 atoms whose images lie 9.8 Å apart. There, at one mean-value k-point, away from Γ, VASP relaxed 220 defect structures with PBEsol, and then, with r²SCAN, the best at each charge that the defect held. A relaxation stops, often at its first step in the second functional, once it is predicted to gain under 4 meV more in the first or 8 meV in the second (16 after its first step), and that gain is counted. One that runs out of steps may have up to 50 meV left. The size correction (after Kumagai and Oba) uses a static permittivity of 8.9 to 9.6 by axis. Of the structures in PBEsol, 84 began from random places, at charges of +4, +3, +2, +1, 0, −1 and −2, and 13 of these came to no usable end. Where PBEsol left other forms near the best there, the lowest few were relaxed in r²SCAN too. Last, 15 in PBEsol began from the best structure of a nearby charge. That stage found no clearly lower state that is counted. Since the first supercell's size can decide between close structures, three more of them, at charges of +2, +1 and −2, were relaxed in r²SCAN in a larger one too. So was one that came of relaxing a winner's structure at a nearby charge in the first supercell, at a charge of +1. For the charge +2 such a structure lies 0.26 eV (5% of HSE06's gap) below the earlier choice there, and 0.07 eV below it in the first supercell. It takes that one's place in both cells. For the charge +1 such a structure lies 0.21 eV (4% of HSE06's gap) below the earlier choice there, and about level with it in the first supercell. It began from a structure that had won at +2, and takes the earlier one's place in both cells. Unless it was supplied later, a structure that was replaced didn't go on to the hybrids, in which it could be the lower. After all that, three more structures were supplied, since other runs of ours suggested a lower state or a further stable charge. At −2, −3 and −4 there were three that we had reached by relaxations, at this charge or others, from a starting structure with the guest in a host atom's place and that atom beside it. Each was relaxed in r²SCAN in the first supercell and, if it was sound there, in the larger one, which decides. That lowered r²SCAN's own state by 0.22 eV at −2. At −3 and −4 it gave the only state that the defect holds by itself in r²SCAN. This study's search in PBEsol hadn't reached −3 and −4. Each form that we had reached so was also tried in PBEsol at any nearby charge where it seemed promising, and only the best were supplied.", "But for what was supplied, only its likeliest places and some random ones were calculated, so a lower one may have been missed.", "A guest that takes a host atom's site, and leaves that atom between the others, can count as this defect too, but the search often misses such forms. The values aren't compared with those of the two as separate defects, which may cost less.", "At a charge of −2 and −4 it has in effect taken one N's site in the first supercell, so the atom without a site is the host's.", "Only the nearest neighbours are listed, so longer bonds may be left out.", "Every value leaves out spin–orbit coupling, which in r²SCAN hardly changes the host's gap.", "The host was relaxed with its symmetry kept. On a coarser k-mesh that both codes took, VASP's gap with the supercell's PAW files differs from our DFT code's in HSE06 by −0.005 eV (−0.1%), and in DD-RSH-CAM by −0.019 eV (−0.3%).", "DD-RSH-CAM's share of exact exchange comes from the electronic permittivity in r²SCAN, and wasn't made self-consistent. Fitted to the screening in the random-phase approximation on r²SCAN's bands, its inverse range is 1.45 Å⁻¹.", "The search can still miss a lower structure. In 91 settled defects of a random sample, twelve further random starting structures at each charge that they held lowered the least energy at some Fermi level by over 0.1 eV in 11, in r²SCAN's first supercell. The median of those falls was 0.4 eV (17% of the gap), and the largest 1.9 eV. Counting unstable charges too, 27 of 424 states fell by over 0.1 eV. This record's values include no such further random structures.", "To scale any error here, 0.1 eV is 2% of this crystal's gap in HSE06. The tests and other runs of ours that the methods' notes cite mostly used earlier builds of the programs."], "on r²SCAN": ["Aligned by the mean electrostatic potential, HSE06's valence-band top lies 0.65 eV below r²SCAN's, and its conduction-band bottom 0.08 eV above r²SCAN's, whose gap is 4.35 eV with the supercell's settings. Unless it is said below, a deep level stays put while those edges move, so its depth changes by that edge's shift.", "With r²SCAN, VASP also relaxed the states that are stable or nearly so in a larger supercell, of 240 atoms whose images lie 14.4 Å apart, and corrected them likewise. That changed their energies by −0.21 eV at +4, −0.16 eV at +3, −0.29 eV at +2, −0.27 eV at +1, −0.06 eV at 0, −0.06 eV at −1, −0.22 eV at −2, +0.32 eV at −3 and +0.10 eV at −4. The results include those changes, while the structures and the relaxation that follows a capture are the first cell's. Any other charge takes the change of the nearest one that was repeated, or of that one's earlier structure where the larger cell chose another. Counting from the valence-band top, and with the structures that the larger cell chose, the first cell alone gave (+4/+2) at 1.27 eV; (+2/+1) at 2.43 eV; (+1/0) at 2.55 eV; (0/−1) at 3.54 eV; (−1/−2) at 3.85 eV; (−2/−4) at 4.43 eV. A still larger cell might move (+1/0), (−1/−2), (−2/−4) and the formation energy by up to as much again, either way.", "The level (+4/+2) takes more than one electron at once (negative U), and there the charge +3 lies 0.50 eV higher. The level (−2/−4) takes more than one electron at once (negative U), and there the charge −3 lies 0.86 eV higher.", "At a charge of +2, it has 1 N at 1.19 Å, and one Al atom has moved 0.9 Å away from it. At a charge of +1, with one unpaired electron and 59% of the atoms' spin on one C, it has 1 N at 1.27 Å and 1 B at 1.53 Å, and one Al atom has moved 0.9 Å away from it. At a charge of +4, it has 3 N at 1.36 Å. At a charge of 0, it has 1 N at 1.36 Å and 1 B at 1.53 Å. At a charge of −1, with one unpaired electron and 56% of the atoms' spin on one C, it has 1 N at 1.46 Å and 1 B at 1.55 Å, and one N atom has moved 0.8 Å away from it.", "Of that relaxation, 0.25 eV is the correction for the cell's size, mostly for the ions' polarisation beyond it. The motion and its forces are only those within the cell. That makes the band 0.83 eV wide at half its height in the cold, and 0.84 eV at 300 K. The two states' parabolas cross 0.75 eV up, which is the classical barrier to capture without light. Any error in HSE06's gap passes into these energies. Stiff modes rule the phonons' mean energy, so the Huang–Rhys factor is a lower bound. The electron is taken from its band's edge, though by this method it first traps itself in this crystal, by perhaps 0.32 eV, which would lower the zero-phonon line by as much. In our tests of an earlier version of this method in GaN, emission peaks were 0.15 to 0.9 eV too low, or 4 to 26% of its gap.", "The study stops at a charge of −4, though the defect may have room for more electrons. So a level may be missing, and the formation energy too high where the Fermi level is high.", "With the Fermi level less than 0.87 eV above the valence-band top its energy is below zero, so it would form until it had pushed the Fermi level back.", "The size correction reaches 3.3 eV in the first supercell, so the energy at a charge of +4, +3 and −4 is less sure. The charge −1 is stable by only 0.07 eV, which is within this method's error, so it may not be stable at all. Its structure at a charge of −2 and −4 isn't described here, and may differ by bonds that are broken or made. HSE06 often makes so wide a gap too narrow, by a few tenths of an eV or, in the widest, by over 2 eV, so levels may lie further from one edge or both than is given, and one just inside the true gap may be missed. The edges' error also passes into the formation energies of charged states, and of those with a shallow or localised carrier.", "The chemical potentials rest on energies at 0 K in r²SCAN, by our DFT code, of the elements, the host and any competing phases, each relaxed within its symmetry and searched for lower magnetic states in small cells. Those phases were picked from lists of known and predicted crystals by earlier calculations and learned potentials' estimates, so one may have been missed. Unmeasured cells that seem to be only the host with a little of the guest weren't counted."], "on HSE06": ["Our DFT code then relaxed the perfect cell and eleven of the defect's structures in HSE06, on the same lattice. The perfect cell's atoms moved by up to 0.01 Å, which gained 0.01 eV, and the defect's structures were given the same moves beforehand. The valence-band top and the gap of 5.04 eV are HSE06's by our DFT code for the crystal's own cell, whose atoms were relaxed likewise, but on a k-mesh and with its symmetry kept. That narrowed the gap by 0.04 eV.", "At each structure's end our DFT code searched for a lower electronic state, with the net spin free. The atoms were held in that search, so it can miss a state that is lower only once they have moved. For the states that count it found none more than 0.03 eV lower.", "Last, this hybrid relaxed the defect straight from each supplied structure. At −2, −3 and −4 that gave the state that counts, whose gain on relaxing is from there.", "With r²SCAN, VASP also relaxed the states that are stable or nearly so in a larger supercell, of 240 atoms whose images lie 14.4 Å apart, and corrected them likewise. That changed their energies by −0.21 eV at +4, −0.16 eV at +3, −0.29 eV at +2, −0.27 eV at +1, −0.06 eV at 0, −0.06 eV at −1, −0.22 eV at −2, +0.32 eV at −3 and +0.10 eV at −4. HSE06 wasn't run in that cell, and its energies at those charges are given the same changes. A still larger cell might move a level by up to as much again, either way. Any other charge takes the change of the nearest one that was repeated, or of that one's earlier structure where the larger cell chose another.", "As the Fermi level rises through the gap, the defect's charge goes from +4 to +2, then +1, then 0, then −2, then −4. (+4/+2) lies 1.28 eV above the valence-band top and 3.76 eV below the conduction-band bottom. It takes more than one electron at once (negative U), and there the charge +3 lies 0.49 eV higher. (+2/+1) lies 2.44 eV above the valence-band top and 2.60 eV below the conduction-band bottom. (+1/0) lies 2.66 eV above the valence-band top and 2.38 eV below the conduction-band bottom. (0/−2) lies 3.48 eV above the valence-band top and 1.56 eV below the conduction-band bottom. It takes more than one electron at once, but there the charge −1 lies 0.02 eV higher, so near that a negative U isn't shown. (−2/−4) lies 4.56 eV above the valence-band top and 0.49 eV below the conduction-band bottom. It takes more than one electron at once (negative U), and there the charge −3 lies 1.01 eV higher.", "Counting from the valence-band top, the study from r²SCAN's energies, in HSE06's gap of 5.08 eV on r²SCAN's structure, has (+4/+2) at 1.23 eV; (+2/+1) at 2.45 eV; (+1/0) at 2.76 eV; (0/−1) at 3.54 eV; (−1/−2) at 3.69 eV; (−2/−4) at 4.59 eV.", "At a charge of +2, it has 1 N at 1.17 Å, and one Al atom has moved 1.0 Å away from it. At a charge of +1, with one unpaired electron and 48% of the atoms' spin on one C, it has 1 N at 1.25 Å, and one Al atom has moved 0.9 Å away from it. At a charge of +4, it has 3 N at 1.36 Å. At a charge of 0, it has 1 N at 1.35 Å and 1 B at 1.53 Å. At a charge of −2, it has 1 B at 1.55 Å and 3 Al at 1.94 Å, and one N atom has moved 2.7 Å away from it, and two N have formed a bond of 1.48 Å.", "The defect's own relaxation in HSE06 gained 0.02 eV at +4, 0.02 eV at +3, 0.04 eV at +2, 0.02 eV at +1, 0.01 eV at 0, 0.01 eV at −1, 0.01 eV at −2, 0.01 eV at −3 and 0.01 eV at −4.", "At a charge of +2 the defect can capture an electron from the conduction-band bottom, which frees 2.60 eV. The atoms then move, by 1.2 amu^½ Å in mass-weighted distance, and give 1.09 eV to phonons, so the emission peaks at 1.52 eV. Of that relaxation, 0.25 eV is the correction for the cell's size, mostly for the ions' polarisation beyond it. The motion and its forces are only those within the cell. By the forces that set off that motion, the phonons' mean energy is 143 meV, and so the Huang–Rhys factor is 7.6. That makes the band 0.93 eV wide at half its height in the cold, and 0.93 eV at 300 K. The two states' parabolas cross 0.53 eV up, which is the classical barrier to capture without light. Any error in HSE06's gap passes into these energies. Stiff modes rule the phonons' mean energy, so the Huang–Rhys factor is a lower bound. This hybrid's light, as it's calculated here, wasn't checked against measurement.", "The study stops at a charge of −4, though the defect may have room for more electrons. So a level may be missing where the Fermi level is high.", "The charge +1 is stable by only 0.11 eV, which is within this method's error, so it may not be stable at all. HSE06 often makes so wide a gap too narrow, by a few tenths of an eV or, in the widest, by over 2 eV, so levels may lie further from one edge or both than is given, and one just inside the true gap may be missed."], "on DD-RSH-CAM": ["Our DFT code then relaxed the perfect cell and eleven of the defect's structures in DD-RSH-CAM, on the same lattice. The perfect cell's atoms hardly moved. The valence-band top and the gap of 5.89 eV are DD-RSH-CAM's by our DFT code for the crystal's own cell, whose atoms were relaxed likewise, but on a k-mesh and with its symmetry kept. That hardly changed the gap. DD-RSH-CAM's share of exact exchange falls from 100% at short range to 23% at long range, which is the inverse of the crystal's electronic permittivity, and is half way between at 0.3 Å.", "At each structure's end our DFT code searched for a lower electronic state, with the net spin free. The atoms were held in that search, so it can miss a state that is lower only once they have moved. For the states that count it found none more than 0.03 eV lower.", "Last, this hybrid relaxed the defect straight from each supplied structure. At −2, −3 and −4 that gave the state that counts, whose gain on relaxing is from there.", "With r²SCAN, VASP also relaxed the states that are stable or nearly so in a larger supercell, of 240 atoms whose images lie 14.4 Å apart, and corrected them likewise. That changed their energies by −0.21 eV at +4, −0.16 eV at +3, −0.29 eV at +2, −0.27 eV at +1, −0.06 eV at 0, −0.06 eV at −1, −0.22 eV at −2, +0.32 eV at −3 and +0.10 eV at −4. DD-RSH-CAM wasn't run in that cell, and its energies at those charges are given the same changes. A still larger cell might move a level by up to as much again, either way. Any other charge takes the change of the nearest one that was repeated, or of that one's earlier structure where the larger cell chose another.", "As the Fermi level rises through the gap, the defect's charge goes from +4 to +2, then +1, then 0, then −2, then −4. (+4/+2) lies 1.93 eV above the valence-band top and 3.97 eV below the conduction-band bottom. It takes more than one electron at once (negative U), and there the charge +3 lies 0.44 eV higher. (+2/+1) lies 3.05 eV above the valence-band top and 2.84 eV below the conduction-band bottom. (+1/0) lies 3.40 eV above the valence-band top and 2.50 eV below the conduction-band bottom. (0/−2) lies 4.04 eV above the valence-band top and 1.86 eV below the conduction-band bottom. It takes more than one electron at once, but there the charge −1 lies 0.08 eV higher, so near that a negative U isn't shown. (−2/−4) lies 5.24 eV above the valence-band top and 0.65 eV below the conduction-band bottom. It takes more than one electron at once (negative U), and there the charge −3 lies 1.12 eV higher.", "Counting from the valence-band top, the study from r²SCAN's energies, in HSE06's gap of 5.1 eV, has (+4/+2) at 1.23 eV; (+2/+1) at 2.45 eV; (+1/0) at 2.76 eV; (0/−1) at 3.54 eV; (−1/−2) at 3.69 eV; (−2/−4) at 4.59 eV.", "At a charge of +2, it has 1 N at 1.16 Å, and one Al atom has moved 1.0 Å away from it. At a charge of +1, with one unpaired electron and 49% of the atoms' spin on one C, it has 1 N at 1.24 Å, and one Al atom has moved 0.9 Å away from it. At a charge of +4, it has 3 N at 1.35 Å. At a charge of 0, it has 1 N at 1.35 Å and 1 B at 1.53 Å. At a charge of −2, it has 1 B at 1.55 Å and 3 Al at 1.94 Å, and one N atom has moved 2.7 Å away from it, and two N have formed a bond of 1.47 Å.", "The defect's own relaxation in DD-RSH-CAM gained 0.04 eV at +4, 0.03 eV at +3, 0.08 eV at +2, 0.05 eV at +1, 0.02 eV at 0, 0.02 eV at −1, 0.02 eV at −2, 0.01 eV at −3 and 0.02 eV at −4.", "At a charge of +1 the defect can capture a hole from the valence-band top, which frees 3.05 eV. The atoms then move, by 1.2 amu^½ Å in mass-weighted distance, and give 1.12 eV to phonons, so the emission peaks at 1.93 eV. Of that relaxation, 0.26 eV is the correction for the cell's size, mostly for the ions' polarisation beyond it. The motion and its forces are only those within the cell. By the forces that set off that motion, the phonons' mean energy is 139 meV, and so the Huang–Rhys factor is 8.1. That makes the band 0.93 eV wide at half its height in the cold, and 0.93 eV at 300 K. The two states' parabolas cross 0.83 eV up, which is the classical barrier to capture without light. Any error in DD-RSH-CAM's gap passes into these energies. Stiff modes rule the phonons' mean energy, so the Huang–Rhys factor is a lower bound. This hybrid's light, as it's calculated here, wasn't checked against measurement.", "The study stops at a charge of −4, though the defect may have room for more electrons. So a level may be missing where the Fermi level is high."]}, "run_times": ["HSE06 single point, with a search for lower states, in our DFT code, 2 runs (96 to 97 atoms): 156 to 772 s each on 8 vCPUs (AMD EPYC, Intel Xeon).", "HSE06 relaxation, with a search for lower states, in our DFT code, 9 runs (96 to 97 atoms): 151 to 1,002 s each on 8 vCPUs (AMD EPYC, Intel Xeon).", "HSE06 band edges of the host in our DFT code (16 atoms): 18 s on 16 vCPUs (AMD EPYC).", "HSE06 relaxation of the host's own cell in our DFT code (16 atoms): 50 s on 8 vCPUs (AMD EPYC).", "HSE06 band edges of the host in our DFT code (16 atoms): 128 s on 8 vCPUs (Intel Xeon).", "DD-RSH-CAM single point, with a search for lower states, in our DFT code, 2 runs (96 to 97 atoms): 139 to 243 s each on 8 vCPUs (AMD EPYC).", "DD-RSH-CAM relaxation, with a search for lower states, in our DFT code, 9 runs (96 to 97 atoms): 151 to 2,933 s each on 8 vCPUs (AMD EPYC, Intel Xeon).", "DD-RSH-CAM band edges of the host in our DFT code (16 atoms): 27 s on 16 vCPUs (AMD EPYC).", "DD-RSH-CAM relaxation of the host's own cell in our DFT code (16 atoms): 93 s on 8 vCPUs (AMD EPYC).", "DD-RSH-CAM band edges of the host in our DFT code (16 atoms): 83 s on 8 vCPUs (AMD EPYC).", "HSE06 relaxation, with a search for lower states, in our DFT code, 3 runs (97 atoms): 14 to 22 s each on one H100.", "DD-RSH-CAM relaxation, with a search for lower states, in our DFT code, 3 runs (97 atoms): 21 to 26 s each on one H100.", "HSE06 single point of a reference in our DFT code (4 atoms): 26 s on 8 vCPUs (AMD EPYC).", "r²SCAN single point, with a search for lower states, in our DFT code, 8 runs (96 to 97 atoms): 30 to 129 s each on 8 vCPUs (AMD EPYC, AMD EPYC 9755, Intel Xeon).", "r²SCAN single point of a reference in our DFT code (4 atoms): 4 s on 8 vCPUs (AMD EPYC).", "G₀W₀ of the host in our DFT code (16 atoms): 20 s on 16 vCPUs (AMD EPYC).", "G₀W₀ of a doped supercell in our DFT code, 3 runs (97 atoms): 92 to 123 s each on 16 vCPUs (AMD EPYC, AMD EPYC 9755)."]}